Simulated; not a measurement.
{"formula": "RbFeCl3", "space_group": "C2/c", "property": "a calculation that gave no result", "of": {"calculation": "the dielectric response"}, "method": {"name": "the dielectric response, for the crystal as relaxed in r²SCAN+U (U = 2.5 eV on Fe)", "program": "dft"}, "notes": ["Perturbation theory here doesn't take r²SCAN+U with spin. So this calculation moves atoms for the vibrations and the Born charges, and takes the electronic permittivity from HSE06, or failing that from PBEsol. It also repeats the whole in PBEsol, for comparison.", "The remaining notes are on the crystal's structure and ground state.", "In our tests on five chlorides and bromides, the gap in r²SCAN with a U was up to 1.5 eV too narrow.", "r²SCAN+U can choose the wrong magnetic order, or give one to a crystal that really has none.", "With a U, an order of the d orbitals can distort a crystal far more than it really does."], "structure": {"cell": {"a": 7.06, "b": 12.34, "c": 6.044, "beta": 92.22}, "sites": [["Rb", "4e", 0, 0.3307, 0.25], ["Fe", "4a", 0, 0, 0], ["Cl", "4e", 0, 0.838, 0.25], ["Cl", "8f", 0.2425, 0.0796, 0.2731]], "relaxed_in": "r²SCAN+U (U = 2.5 eV on Fe)", "starting_structure": "a calculated one from the Materials Cloud three-dimensional crystals database, as copied in the data set Massive Atomic Diversity"}, "ground_state": {"method": "r²SCAN+U", "program": "dft", "energy_above_hull_meV_per_atom": 0, "magnetic_order": "antiferromagnetic"}, "notes_on_the_results": {"notes": ["It was stopped before it finished.", "The remaining notes are on the crystal's structure and ground state.", "The crystal's relaxation began in space group P6_3/mmc with 10 atoms in the primitive cell, and didn't keep that symmetry."]}, "run_times": {"this_calculation": ["r²SCAN+U finite-difference Γ-point phonons with their ground state, unfinished (20 atoms, 18 k-points, spin-polarised): 5.0 h on 16 vCPUs (AMD EPYC)."]}}